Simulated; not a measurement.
{"formula": "Ra", "space_group": "Im-3m", "property": "optical response and colour of a metal", "method": {"name": "r²SCAN", "program": "dft", "known_error": "In our tests on 21 metals, its reflectance near 633 nm missed the measured one by 4 percentage points in the median, but by 19 to 28 in copper, TiN and AuAl₂, and in an earlier test by 38 in VN."}, "notes": ["The spectrum is that of independent particles, without local fields or spin–orbit coupling. The free electrons' damping isn't calculated, but taken as 0.1 eV. The transitions between bands are smeared by 0.1 eV, and their lifetimes, which would smooth peaks and dips, are left out.", "A reflectance is a flat surface's at normal incidence, and the colour is that of its mirror reflection in daylight. They and ε are means over polarisations. The film is free-standing and has that mean ε, and the sunlight is AM1.5G. The sphere is far smaller than the wavelength, and a value for a range is a mean over photon energy. The dip is the lowest clear local minimum from 390 to 750 nm, and its place is only rough.", "The lowest plasmon is taken as the first energy at which ε₁ rises through zero with an ε₂ under 2, or under 5 if that zero is sharp. The strongest peak of energy loss can lie far higher."], "caution": "The crystal's structure or ground state is in some doubt; see the notes after the results.", "values": {"unscreened_plasma_energy_of_free_electrons_eV": 2.81, "lowest_plasmon_eV": 6.19, "interband_onset_eV": null, "reflectance_percent": {"450 nm": 60, "550 nm": 67, "633 nm": 56, "650 nm": 56}, "permittivity_at_633_nm": {"ε1": -5.2, "ε2": 13}, "dip_in_reflectance": {"wavelength_nm": 710, "reflectance_percent": 55}, "interband_ε2": {"0.5 eV": 21, "0.75 eV": 28, "1 eV": 25, "1.25 eV": 19, "1.5 eV": 16, "2 eV": 13, "3 eV": 3.6, "5 eV": 0.86}, "plasmonic_quality_−ε1/ε2_at_633_nm": 0.4, "colour_CIELAB": {"L*": 84, "a*": -8, "b*": 3, "C*": 8}, "sunlight_absorbed_by_an_opaque_piece_percent": 41, "daylight_through_a_10_nm_film_percent": 39, "absorption_of_a_small_sphere_in_water_um2_per_um3": {"400 to 700 nm": 44, "700 to 1350 nm": 8.1}, "mean_interband_ε2_from_800_to_2500_nm": 23}, "structure": {"cell": {"a": 5.257}, "sites": [["Ra", "2a", 0, 0, 0]], "relaxed_in": "r²SCAN", "starting_structure": "a measured one from the Crystallography Open Database"}, "ground_state": {"method": "r²SCAN", "program": "dft", "energy_above_hull_meV_per_atom": 0, "magnetic_order": "none"}, "notes_on_the_results": {"notes": ["The mean ε₁ first rises through zero at 0.55 eV, but with an ε₂ of 27 that is too damped to count as a plasmon. The lowest zero that is sharp, or has little loss, is the plasmon at 6.19 eV.", "Up to 8 eV, the mean ε₂ of the transitions between bands has local peaks of 29 at 0.8 eV and 1.1 at 5.6 eV. It is already over 1 at 0.3 eV, the lowest energy that is looked at, so no onset is given. But it falls under 1 higher up. Counting only energies below 5 eV, it stays there longest from 4.66 eV, and that stretch ends at 5.44 eV. A clear window, in which it stays under 1 just above the plasmon, is looked for only where the plasmon lies under 5 eV.", "Between 0.5 and 5 eV, a small sphere of it in water absorbs with its most prominent peak at 3.35 eV, where its cross-section for each volume is 158 μm² per μm³ and ε is −2.9 + 2.1i. The sphere's plasmon needs ε₁ near −3.5 and a small ε₂.", "The remaining notes are on the crystal's structure and ground state.", "Its volume ends 7% larger than in the measured structure from which it began, which is beyond the usual error.", "Only estimates put some other structures of this formula higher, so one may still be lower. They rest on stored DFT results in the DFT code's r²SCAN."]}, "run_times": {"this_property": ["r²SCAN single point with independent-particle optics (1 atom, 10×10×10 k-mesh, 24 empty bands): 16 s on 4 vCPUs (AMD EPYC)."]}}